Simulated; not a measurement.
{"formula": "MgInRhO4", "space_group": "P4_122", "property": "refractive index and optical absorption", "method": {"name": "r²SCAN by independent particles, moved to HSE06's gap, without excitons, local fields, phonons or spin–orbit coupling", "program": "dft", "known_error": "In our tests on 54 crystals with direct gaps over 1.2 eV, it missed the refractive index measured below the gap by 3% on average, while Abbe numbers were about a quarter too high, and absorption near the edge was often only half the measured."}, "notes": ["If this gap lies between the filled and the empty d levels of Rh, excitations within that shell can absorb light far below it.", "The onsets share the error of HSE06's gap. In our tests on 13 compounds of Ru, Rh or Os without moments, to which it gave under 2.3 eV, HSE06's gap was always wider than the measured one, by 0.35 eV on average.", "The remaining notes are on the crystal's structure and ground state.", "The gap of an oxide of Zn, Cd, In or tetravalent Sn in r²SCAN is often half the real one."], "structure": {"cell": {"a": 6.176, "c": 8.728}, "sites": [["Mg", "4c", 0.2535, 0.2535, 0.375], ["In", "4a", 0, 0.2577, 0], ["Rh", "4b", 0.5, 0.2564, 0], ["O", "8d", 0.0194, 0.2605, 0.7513], ["O", "8d", 0.2623, 0.4893, 0.986]], "relaxed_in": "r²SCAN", "starting_structure": "a calculated one from the Open Quantum Materials Database"}, "values": {"refractive_index_at_long_wavelengths": 2.07, "electronic_permittivity": 4.29, "refractive_index_at_589_nm": 2.13, "refractive_index_at_589_nm_by_polarisation": {"across c": 2.12, "along c": 2.14}, "birefringence_at_long_wavelengths": 0.015, "birefringence_at_589_nm": 0.019, "abbe_number": 25, "onset_of_direct_absorption_at_1_per_μm_eV": 3.86, "onset_above_band_gap_eV": 0.58, "onset_of_direct_absorption_at_10_per_μm_eV": 4.3, "direct_absorption_at_589_nm_per_μm": 0, "efficiency_of_an_ideal_solar_cell_0.5_μm_thick_by_direct_absorption_percent": 0.4}, "ground_state": {"method": "r²SCAN", "program": "dft", "energy_above_hull_meV_per_atom": 18, "magnetic_order": "none"}, "notes_on_the_results": {"notes": ["Every transition is moved up by 1.54 eV, which makes the least direct gap 3.42 eV, as in HSE06. The band gap in HSE06 is 3.28 eV, and without phonons nothing is absorbed between the two.", "The transition across r²SCAN's least direct gap, at M, is forbidden or nearly so: its Kane energy 2|p|²/m is under 0.01 eV. The first transition at that point whose mean Kane energy is 1 eV or more lies 2.87 eV higher.", "Direct absorption that is under 1 per μm, but can still matter in a thick piece, begins at the least direct gap of 3.42 eV.", "Some polarisation reaches 1 per μm at 3.82 eV, and at 4.02 eV all of them do, a spread of 0.20 eV. By axis, it is first reached at 3.82 eV across c and 4.02 eV along c.", "Up to 10 eV, the mean ε₂, smoothed by 0.1 eV, has peaks of 2.6 at 4.7 eV and 9.3 at 7.2 eV."]}, "run_times": {"this_property": ["HSE06 single point (28 atoms, 32 k-points): 32 s on 16 vCPUs (AMD EPYC).", "r²SCAN single point with independent-particle optics (28 atoms, 64 k-points, 224 bands, k·p interpolation between the k-points): 2.5 min on 4 vCPUs (AMD EPYC).", "r²SCAN single point with independent-particle optics (28 atoms, 64 k-points, 1 k-point for the optics, 59 empty bands): 55 s on 4 vCPUs (AMD EPYC).", "Together these used 22 vCPU-minutes."]}}